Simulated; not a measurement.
{"formula": "NaInTe2", "space_group": "I4/mcm", "property": "relaxed structure and ground state", "method": {"name": "r²SCAN0", "program": "dft", "in_general": "The crystal is relaxed with density functional theory in a plane-wave PAW code, using r²SCAN0, a hybrid of r²SCAN with a quarter of exact exchange, with spin. DFT starts from a learned potential's guess (PET-MAD or PET-OMat) where that lies near the starting structure, and from the starting structure too where the guess goes far. A few collinear magnetic orders are tried wherever a moment survives, and the relaxation keeps the starting symmetry unless such an order lowers it. All this is at 0 K, for perfectly ordered crystals, without zero-point energy, spin–orbit coupling, a Hubbard U or long-range dispersion forces. Here r²SCAN relaxes each crystal first and searches its magnetic orders. r²SCAN0 then relaxes it again on a coarser k-mesh, and its energy is corrected to the usual mesh by the change that r²SCAN shows between the two. In HSE06, where we tested it, that leaves an error of about 2 meV per atom in an insulator, and up to 20 in a metal. Where both functionals give a crystal no moments and a gap of over 0.15 eV, and r²SCAN shows that the coarser mesh displaces its structure, that is corrected in the same way.", "caveats": ["Spin–orbit coupling, which is left out, may narrow this gap. In our tests on 257 tellurides, pooled over methods from PBE and r²SCAN to hybrids and G₀W₀, it took 0.2 eV off the gap in the median, and up to 0.6."]}, "values": {"volume_Å3_per_atom": 31.51, "density_g_per_cm3": 5.18, "formation_energy_eV_per_atom": -0.832, "band_gap_eV": 2.31, "least_direct_gap_eV": 2.5, "magnetic_order": "none"}, "structure": {"cell": {"a": 8.351, "c": 7.229}, "sites": [["Na", "4a", 0, 0, 0.25], ["In", "4b", 0, 0.5, 0.25], ["Te", "8h", 0.1813, 0.6813, 0]], "relaxed_in": "r²SCAN0", "starting_structure": "a measured one from the Crystallography Open Database", "before_relaxation": {"space_group": "I4/mcm", "cell": {"a": 8.33, "c": 7.27}, "sites": [["Na", "4a", 0, 0, 0.25], ["In", "4b", 0, 0.5, 0.25], ["Te", "8h", 0.18, 0.68, 0]]}}, "measured": ["Measured at an unlisted temperature: a = 8.330 Å and c = 7.270 Å (Zeitschrift für Naturforschung B 27, 1308, 1972; COD 7222839). The relaxed volume is 0.1% smaller. In the measured cell, the relaxed fractional coordinates put every atom within 0.02 Å of its measured place."], "notes_on_the_results": {"notes": ["Relaxed NaInTe₂: space group I4/mcm, 8 atoms in the primitive cell, 31.51 Å³ per atom, 5.18 g/cm³", "Neighbours: Na has 8 Te at 3.56 Å. In has 4 Te at 2.80 Å [InTe₄ tetrahedron, angles 100 to 115°]. Te has 2 In at 2.80 Å (80° apart) and 4 Na at 3.56 Å. The shortest Na–Na distance is 3.61 Å and In–In 3.61 Å.", "Formation energy: −0.832 eV per atom, from bcc Na (space group Im-3m), tetragonal In (space group I4/mmm) and trigonal Te (space group P3_121).", "Magnetism: no moments.", "r²SCAN had relaxed the crystal to 31.83 Å³ per atom.", "Band gap (r²SCAN0): 2.31 eV, indirect, from a point near k = (0.22, 0.22, 0) to the zone-boundary point k = (1, 0, 0). The least direct gap is 2.50 eV, at the zone-boundary point k = (1, 0, 0). Spin–orbit coupling, which is left out, may narrow this gap. In our tests on 257 tellurides, pooled over methods from PBE and r²SCAN to hybrids and G₀W₀, it took 0.2 eV off the gap in the median, and up to 0.6. On this structure r²SCAN's gap is 1.09 eV, and its least direct gap is 1.24 eV. Here k is in the reciprocal axes of the conventional cell."]}, "run_times": {"this_calculation": ["r²SCAN single point, 3 runs (8 atoms): from 4 s (3×3×3 k-mesh) to 8 s (6×6×6 k-mesh) on 4 vCPUs (AMD EPYC), summing to 18 s.", "r²SCAN relaxation (8 atoms, 32 k-points, 6 steps): 9 s on 4 vCPUs (AMD EPYC).", "r²SCAN relaxation (8 atoms, 192 k-points, 4 steps): 6 s on 16 vCPUs (AMD EPYC).", "r²SCAN0 relaxation (8 atoms, 3×3×3 k-mesh, 5 steps): 20 s on 16 vCPUs (AMD EPYC).", "r²SCAN single point with band energies, 2 runs (8 atoms, 32 k-points): 5 s (bands at 21 k-points) and 6 s (bands at 35 k-points) on 4 vCPUs (AMD EPYC).", "r²SCAN0 single point with band energies (8 atoms, 4×4×4 k-mesh, bands at 6 k-points): 42 s on 16 vCPUs (AMD EPYC).", "Together these used 21 vCPU-minutes."]}}